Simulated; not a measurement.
{"formula": "Na2Ca2WO6", "space_group": "C2/m", "property": "band gap", "method": {"name": "HSE06, without phonons or spin–orbit coupling, but for the values that name the coupling", "program": "dft"}, "notes": ["HSE06's band edges were sought on its k-mesh, at points where the ground state's bands lie at or near their edges, and where its own levels pointed to a narrower gap. So a place that symmetry doesn't fix is usually taken from those bands, and is only rough.", "The change that spin–orbit coupling makes to the gap is from HSE06 made self-consistent with it.", "Coordinates of k are in the reciprocal axes of the conventional cell."], "values": {"band_gap_eV": 4.99, "gap_type": "indirect", "valence_top_at": "near k = (0.06, 1, −0.21)", "conduction_bottom_at": "Γ", "least_direct_gap_eV": 5.04, "least_direct_gap_at": "zone-boundary point k = (0, 1, 0)", "band_gap_with_spin_orbit_eV": 4.93, "gap_type_with_spin_orbit": "indirect, but nearly direct", "least_direct_gap_with_spin_orbit_eV": 4.95}, "structure": {"cell": {"a": 5.794, "b": 9.674, "c": 5.767, "beta": 108}, "sites": [["Na", "4g", 0, 0.1609, 0], ["Ca", "4h", 0, 0.3376, 0.5], ["W", "2c", 0, 0, 0.5], ["O", "4i", 0.2122, 0, 0.3002], ["O", "8j", 0.1986, 0.1454, 0.6968]], "relaxed_in": "r²SCAN", "starting_structure": "a calculated one from the Alexandria database"}, "ground_state": {"method": "r²SCAN", "program": "dft", "energy_above_hull_meV_per_atom": 60, "band_gap_eV": 3.91, "band_gap_with_spin_orbit_eV": 3.84, "magnetic_order": "none"}, "notes_on_the_results": {"on_the_method": {"known_error": "In our tests on 35 oxides of early transition metals to which it gave over 4 eV, HSE06's gap was always wider than the measured one, mostly an edge of absorption, by 1.0 eV on average."}}, "run_times": {"this_property": ["HSE06 single point with band energies, 2 runs (11 atoms): 9 s (3×3×3 k-mesh, bands at 2 k-points) and 16 s (36 k-points, bands at 6 k-points) on 16 vCPUs (Intel Xeon).", "HSE06+SOC single point with band energies (11 atoms, 3×3×3 k-mesh, bands at 2 k-points): 65 s on 16 vCPUs (Intel Xeon).", "Together these used 24 vCPU-minutes."]}}